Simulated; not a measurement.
{"formula": "CaC2O4N4H6", "space_group": "P2_1/c", "property": "electric field gradients and quadrupole couplings", "method": {"name": "r²SCAN+rVV10", "program": "dft", "known_error": "In our tests on 74 crystals, 83 quadrupole couplings of various elements lay typically 10% from the measured ones, and within 25% four times in five, though small ones can be far off."}, "notes": ["The gradients are for atoms at rest. Vzz is the tensor's principal value of largest size. A coupling is the size of eQVzz/h, for the isotope's tabulated quadrupole moment Q (Stone, IAEA, INDC(NDS)-0833, 2021). A site's number counts its element's sites in the structure's order.", "Our tests had no ²H, and no ¹⁴N in a molecule. Where water or a CH₃, NH₃ or NH₄ group turns, a measured coupling is an average, and can be far smaller.", "The remaining notes are on the crystal's structure and ground state.", "The gap in r²SCAN+rVV10 is typically 20 to 30% too narrow, by our tests."], "caution": "Some of these results are doubtful; see the notes after them.", "structure": {"cell": {"a": 8.025, "b": 9.604, "c": 9.183, "beta": 114.83}, "sites": [["Ca", "4e", 0.203, 0.0254, 0.1883], ["C", "4e", 0.0743, 0.2451, 0.3895], ["C", "4e", 0.4608, 0.7298, 0.6987], ["O", "4e", 0.0339, 0.1388, 0.9335], ["O", "4e", 0.0621, 0.2202, 0.2504], ["O", "4e", 0.4047, 0.6592, 0.7862], ["O", "4e", 0.4583, 0.1545, 0.2614], ["N", "4e", 0.1284, 0.1404, 0.5014], ["N", "4e", 0.2161, 0.0213, 0.4759], ["N", "4e", 0.3026, 0.5742, 0.4816], ["N", "4e", 0.4392, 0.6772, 0.5523], ["H", "4e", 0.1443, 0.1656, 0.6142], ["H", "4e", 0.1929, 0.6192, 0.3905], ["H", "4e", 0.1532, 0.5645, -0.0054], ["H", "4e", 0.3496, 0.0202, 0.5592], ["H", "4e", 0.3529, 0.4978, 0.4342], ["H", "4e", 0.4532, 0.7458, 0.4725]], "relaxed_in": "r²SCAN+rVV10", "starting_structure": "a measured one from the Crystallography Open Database"}, "values": {"sites": {"Ca": {"Vzz_1e21_V_per_m2": -1.91, "asymmetry": 0.71, "isotope": "43Ca", "quadrupole_coupling_size_MHz": 1.89, "highest_NQR_line_MHz": 0.383}, "C1": {"Vzz_1e21_V_per_m2": 2.92, "asymmetry": 0.16}, "C2": {"Vzz_1e21_V_per_m2": 3.04, "asymmetry": 0.13}, "O1": {"Vzz_1e21_V_per_m2": 12.5, "asymmetry": 0.82, "isotope": "17O", "quadrupole_coupling_size_MHz": 7.71, "highest_NQR_line_MHz": 2.1}, "O2": {"Vzz_1e21_V_per_m2": -12.0, "asymmetry": 0.88, "isotope": "17O", "quadrupole_coupling_size_MHz": 7.45, "highest_NQR_line_MHz": 2.01}, "O3": {"Vzz_1e21_V_per_m2": -11.7, "asymmetry": 0.99, "isotope": "17O", "quadrupole_coupling_size_MHz": 7.25, "highest_NQR_line_MHz": 1.92}, "O4": {"Vzz_1e21_V_per_m2": -11.8, "asymmetry": 0.97, "isotope": "17O", "quadrupole_coupling_size_MHz": 7.28, "highest_NQR_line_MHz": 1.94}, "N1": {"Vzz_1e21_V_per_m2": -11.6, "asymmetry": 0.57, "Vzz_axis": "at 82° to the line to its nearest atom, an H", "isotope": "14N", "quadrupole_coupling_size_MHz": 5.74, "highest_NQR_line_MHz": 5.12}, "N2": {"Vzz_1e21_V_per_m2": -11.1, "asymmetry": 0.8, "Vzz_axis": "at 63° to the line to its nearest atom, an H", "isotope": "14N", "quadrupole_coupling_size_MHz": 5.51, "highest_NQR_line_MHz": 5.23}, "N3": {"Vzz_1e21_V_per_m2": -11.1, "asymmetry": 0.73, "Vzz_axis": "at 65° to the line to its nearest atom, an H", "isotope": "14N", "quadrupole_coupling_size_MHz": 5.47, "highest_NQR_line_MHz": 5.1}, "N4": {"Vzz_1e21_V_per_m2": -10.7, "asymmetry": 0.71, "Vzz_axis": "at 74° to the line to its nearest atom, an H", "isotope": "14N", "quadrupole_coupling_size_MHz": 5.29, "highest_NQR_line_MHz": 4.9}, "H1": {"Vzz_1e21_V_per_m2": 3.22, "asymmetry": 0.22, "isotope": "2H", "quadrupole_coupling_size_MHz": 0.223, "highest_NQR_line_MHz": 0.179}, "H2": {"Vzz_1e21_V_per_m2": 3.28, "asymmetry": 0.17, "isotope": "2H", "quadrupole_coupling_size_MHz": 0.227, "highest_NQR_line_MHz": 0.18}, "H3": {"Vzz_1e21_V_per_m2": 3.44, "asymmetry": 0.16, "isotope": "2H", "quadrupole_coupling_size_MHz": 0.238, "highest_NQR_line_MHz": 0.188}, "H4": {"Vzz_1e21_V_per_m2": 3.26, "asymmetry": 0.15, "isotope": "2H", "quadrupole_coupling_size_MHz": 0.225, "highest_NQR_line_MHz": 0.178}, "H5": {"Vzz_1e21_V_per_m2": 3.4, "asymmetry": 0.19, "isotope": "2H", "quadrupole_coupling_size_MHz": 0.235, "highest_NQR_line_MHz": 0.187}, "H6": {"Vzz_1e21_V_per_m2": 2.87, "asymmetry": 0.21, "isotope": "2H", "quadrupole_coupling_size_MHz": 0.199, "highest_NQR_line_MHz": 0.159}}}, "ground_state": {"method": "r²SCAN+rVV10", "program": "dft", "energy_above_hull_meV_per_atom": 138, "magnetic_order": "none"}, "notes_on_the_results": {"notes": ["By Löwdin's projections, N1's p orbital along the axis of Vzz holds 1.70 electrons, and the two across it 1.16 each on average; N2's p orbital along the axis of Vzz holds 1.74 electrons, and the two across it 1.18 each on average; N3's p orbital along the axis of Vzz holds 1.73 electrons, and the two across it 1.18 each on average. These counts move charge from anions to cations, so they compare only between sites with like neighbours, and to about 0.03 electron. In our tests such counts followed large changes of a gradient, but not always those of about 10%.", "Where the asymmetry is near 1, Vzz's sign and axis say little."]}, "run_times": {"this_property": ["r²SCAN+rVV10 single point with electric field gradients (68 atoms, 72 k-points): 25 s on 16 vCPUs (AMD EPYC).", "r²SCAN+rVV10 single point (68 atoms, 72 k-points): 45 s on 16 vCPUs (AMD EPYC).", "Together these used 19 vCPU-minutes."]}}